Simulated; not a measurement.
{"formula": "LaMgAgSn2", "space_group": "I-4m2", "property": "Mössbauer parameters", "of": {"nucleus": "119Sn"}, "method": {"name": "r²SCAN", "program": "dft", "known_error": "In our tests its isomer shifts missed 27 measured ones by 0.12 mm/s on average, and its splittings were typically a quarter off, and too large for tin(II)."}, "notes": ["The parameters are for atoms at rest. Velocities are for the γ ray of 23.87 keV. The splitting has the sign of eQVzz, for the excited level's tabulated quadrupole moment Q of −132 mb (Stone, IAEA, INDC(NDS)-0833, 2021).", "The isomer shift is against CaSnO₃ or SnO₂, from the density at the nucleus by a straight line that is fitted to the measured shifts of 27 sites. How well it ranks similar crystals hasn't been tested.", "Spin–orbit coupling is left out, which can move the gradients at and beside Sn. In our tests it moved some heavy elements' by next to nothing, and Bi's in Bi₂Se₃ by over half."], "structure": {"cell": {"a": 4.544, "c": 12.374}, "sites": [["La", "2a", 0, 0, 0], ["Mg", "2c", 0, 0.5, 0.25], ["Ag", "2d", 0, 0.5, 0.75], ["Sn", "4e", 0, 0, 0.3863]], "relaxed_in": "r²SCAN", "starting_structure": "a calculated one from the Alexandria database"}, "values": {"sites": {"Sn": {"isomer_shift_mm_per_s": 1.85, "quadrupole_splitting_mm_per_s": -1.28, "Vzz_1e21_V_per_m2": 14.6, "asymmetry": 0.57, "Vzz_axis": "along c (towards a neighbouring Sn)"}}}, "ground_state": {"method": "r²SCAN", "program": "dft", "energy_above_hull_meV_per_atom": 41, "magnetic_order": "none"}, "notes_on_the_results": {"notes": ["By Löwdin's projections, Sn's valence shell holds 1.49 s and 3.45 p electrons, of which the p orbital along the axis of Vzz holds 0.98 electrons, and the two across it 1.23 each on average. These counts move charge from anions to cations, so they compare only between sites with like neighbours, and to about 0.03 electron. In our tests such counts followed large changes of a gradient, but not always those of about 10%. In a few test crystals an s electron was worth about +3.6 mm/s of shift, and a p electron −0.4."]}, "run_times": {"this_property": ["r²SCAN single point with electric field gradients, 2 runs (5 atoms): 27 s (1,600 k-points) and 40 s (3,087 k-points) on 4 vCPUs (AMD EPYC).", "r²SCAN single point (5 atoms, 800 k-points): 20 s on 4 vCPUs (AMD EPYC).", "Together these used 5.8 vCPU-minutes."]}}